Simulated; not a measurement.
{"formula": "Sc6AsS4", "space_group": "Cmcm", "property": "Bader charges", "method": {"name": "r²SCAN, with Bader's analysis of the density", "program": "our DFT code", "known_error": "In our tests on over 100 crystals, our DFT code's and VASP's mean charges of an element differed by 0.01 e in the median, and by about 0.3 e at most, in perchlorates, where our DFT code's match a calculation with all the electrons."}, "notes": ["Sites are numbered by element in the order of the structure's list, and are given only where an element's atoms differ by 0.05 e or more.", "A Bader charge is not an oxidation state: in a salt it's usually smaller, and in an alloy it also counts how the atoms share the space.", "Our own script averages the atoms' charges, and gives any maximum of the density on a bond between two like atoms of a non-metal or metalloid to those atoms.", "Electrons between the atoms, as in an electride, count as an atom's unless the density has a maximum there."], "structure": {"cell": {"a": 3.679, "b": 12.037, "c": 18.433}, "sites": [["Sc", "4a", 0, 0, 0], ["Sc", "4c", 0, 0.1661, 0.25], ["Sc", "8f", 0, 0.2726, 0.5921], ["Sc", "8f", 0, 0.4494, 0.1648], ["As", "4c", 0, 0.8287, 0.25], ["S", "8f", 0, 0.0862, 0.1258], ["S", "8f", 0, 0.3595, 0.0398]], "relaxed_in": "r²SCAN", "starting_structure": "a calculated one from the Alexandria database"}, "values": {"mean_charges_e": {"Sc": 1.47, "As": -2.14, "S": -1.67}, "charges_of_unlike_sites_e": {"Sc1": 1.65, "Sc2": 1.42, "Sc3": 1.57, "Sc4": 1.3, "S1": -1.72, "S2": -1.61}, "mean_basin_volumes_Å3": {"Sc": 12.2, "As": 32.6, "S": 24.5}}, "ground_state": {"method": "r²SCAN", "program": "our DFT code", "energy_above_hull_meV_per_atom": 13, "magnetic_order": "none"}, "run_times": {"this_property": ["Our DFT code, r²SCAN single point with Bader charges (22 atoms, 216 k-points): 26 s on 16 vCPUs (AMD EPYC)."]}}